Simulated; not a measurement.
{"material": "amorphous Ag₂₅Te₆₆Se₉", "nominal_atomic_percent": {"Ag": 25.0, "Se": 9.0, "Te": 66.0}, "how_its_cells_were_made": "The learned potential PET-MAD-S 1.6 cooled 6 melts of about 100 atoms (starting temperature 900 to 1000 K) at 7.2 to 7.9 K/ps, under 1 GPa and with its pressure corrected to DFT's, to 45% of their starting temperature, and then to 300 K in a few ps. VASP, in r²SCAN+rVV10 without spin, then relaxed each glass's atoms and volume at 0 K. The melts were cooled under a load, which was chosen to bring six trial glasses near their measured densities. So fast a quench leaves more disorder than a real glass has, and the composition may really crystallise or unmix.", "cell": "Number 2 of 6. One cell's values scatter about the glass's.", "atoms_in_the_cell": {"Ag": 26, "Se": 9, "Te": 68}, "structure": {"method": "A learned potential's quench, last relaxed in r²SCAN+rVV10 by our DFT code.", "cubic_cell_side_angstrom": 14.515, "positions_angstrom": {"Ag": [[9.79, 8.77, 14.5], [3.94, 5.56, 4.79], [0.19, 4.79, 10.8], [2.5, 7.39, 8.79], [9.94, 0.97, 8.31], [6.6, 7.35, 11.85], [13.47, 9.8, 0.46], [4.93, 13.38, 8.13], [0.56, 5.64, 2.0], [2.94, 10.53, 12.35], [8.99, 6.75, 1.89], [4.22, 3.19, 6.26], [1.3, 12.59, 11.12], [8.3, 3.56, 6.28], [6.6, 10.47, 11.68], [12.01, 10.0, 9.28], [3.53, 0.06, 2.28], [13.51, 6.63, 7.13], [7.04, 8.95, 7.85], [3.82, 3.65, 13.27], [2.91, 1.85, 11.19], [11.73, 1.35, 5.93], [4.5, 10.53, 8.22], [7.13, 6.36, 9.13], [11.55, 5.85, 5.13], [9.42, 11.79, 5.98]], "Se": [[4.94, 8.87, 13.24], [13.88, 7.95, 12.99], [12.86, 6.72, 2.84], [9.08, 14.43, 13.67], [13.34, 9.01, 3.09], [0.12, 10.45, 10.01], [4.03, 13.53, 14.27], [5.05, 7.69, 3.61], [3.81, 9.33, 5.72]], "Te": [[6.07, 5.33, 6.59], [2.92, 6.51, 13.35], [5.98, 9.68, 0.96], [10.47, 8.36, 5.77], [7.69, 10.56, 3.92], [1.31, 13.32, 13.81], [10.97, 12.7, 8.42], [11.59, 11.76, 0.87], [7.14, 7.78, 5.29], [8.56, 11.81, 10.16], [12.97, 9.32, 6.77], [10.62, 0.11, 3.6], [2.31, 13.58, 7.2], [7.48, 1.42, 0.64], [11.44, 5.25, 8.4], [2.23, 3.95, 3.37], [11.84, 12.13, 4.65], [13.02, 3.3, 2.37], [1.31, 2.29, 13.68], [0.92, 12.0, 3.83], [12.3, 2.5, 8.6], [12.47, 13.17, 11.36], [1.33, 8.89, 4.26], [6.11, 2.77, 9.54], [8.1, 10.87, 14.16], [9.24, 4.75, 3.91], [2.15, 1.27, 5.34], [9.25, 8.03, 11.74], [5.03, 8.21, 9.66], [13.18, 13.48, 6.67], [0.76, 0.18, 3.08], [11.4, 10.68, 11.92], [3.37, 11.58, 2.56], [11.91, 2.89, 13.37], [5.86, 0.01, 3.94], [3.96, 2.83, 1.47], [8.27, 4.14, 13.8], [10.57, 5.42, 12.21], [13.11, 3.57, 5.1], [8.72, 0.81, 5.68], [6.23, 6.41, 1.55], [11.39, 6.52, 0.3], [7.37, 13.34, 1.99], [1.6, 6.06, 6.55], [2.37, 7.88, 1.79], [2.84, 4.55, 10.19], [1.84, 3.54, 7.78], [7.26, 11.73, 7.68], [10.03, 9.26, 2.86], [12.79, 6.69, 10.65], [12.83, 13.87, 14.16], [6.3, 3.84, 2.75], [1.24, 0.3, 9.45], [4.47, 12.14, 10.72], [10.2, 2.83, 2.13], [7.68, 0.17, 9.97], [1.45, 8.32, 11.44], [9.72, 8.31, 8.75], [8.65, 4.02, 9.05], [1.66, 10.46, 0.32], [4.9, 0.11, 12.15], [13.69, 2.19, 11.34], [5.91, 1.24, 7.1], [4.84, 11.72, 5.09], [6.15, 4.58, 12.12], [0.5, 5.06, 13.77], [9.67, 1.29, 11.64], [1.62, 10.01, 7.94]]}}, "density": {"method": "The volume that VASP's r²SCAN+rVV10 gave after the learned potential's quench.", "known_error": "It was about 4% under the measured density in 32 chalcogenide glasses and films.", "g_per_cm3": 6.62}, "thermal_conductivity": {"method": "Calculated by the harmonic theory of Allen and Feldman, in r²SCAN+rVV10 without spin, by our plane-wave PAW DFT code. That relaxed the cell's atoms again at its volume, to 0.003 eV/Å, and found its force constants by perturbation theory, at 420 eV and Γ. They were interpolated to 4×4×4 wavevectors. The long-ranged forces of the Born charges are left out in this cell, where the filled and empty levels at that k-point, which may be a defect's, lie within 0.5 eV, and the levels there are smeared by 0.05 eV. A mode's diffusivity sums its couplings to the others by the heat flux, and we gave that sum's delta function a Gaussian's standard deviation of 0.27 meV, which is four spacings of the lower half of the modes. The modes have Bose–Einstein statistics, and the structure is frozen at every temperature. Anharmonicity, the long free paths of sound waves, any electrons' heat and a film's interfaces are left out.", "known_error": "It usually reads low, and it failed its check on changes. For about 35 chalcogenide glasses and films at room temperature, it gave a median of about 0.75 of the measured value, and 0.6 to 1.15 for eight in ten. Most bulk selenides read about 0.7, as did Ge₂Sb₂Te₅, the best-measured film, while one laboratory's films and two Te-rich glasses mostly read high. It followed the changes among bulk Ge–Ga–Se glasses, but among like tellurides it did worse than assuming none. Other temperatures are unchecked, and many such glasses soften or crystallise below 600 K.", "at_300_k_w_per_m_k": 0.176, "along_x_y_and_z_at_300_k_w_per_m_k": [0.17, 0.181, 0.179], "by_temperature_w_per_m_k": {"100 K": 0.165, "150 K": 0.172, "200 K": 0.174, "250 K": 0.176, "300 K": 0.176, "400 K": 0.177, "500 K": 0.177, "600 K": 0.178}}, "run_times": ["r²SCAN+rVV10 relaxation, perturbation theory and Allen–Feldman sums in our DFT code (103 atoms): 4,267 s on 16 vCPUs (AMD EPYC)."]}